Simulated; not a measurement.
{"formula": "Ag2AlBS4", "space_group": "I-4", "property": "vacancy", "of": {"defect": "Ag vacancy", "site": ["Ag", "2c", 0, 0.5, 0.25], "charge": 0}, "method": {"name": "r²SCAN supercell, relaxed in a fixed cell", "program": "dft", "known_error": "In 25 pure metals the vacancy's energy was 0.3 eV from the measured one on average and up to 1.1 eV off, and five vacancies other than O's in compounds with a gap were 0.2 to 1.1 eV too low; no alloy or metallic compound was checked, and of magnetic compounds only two oxides, whose O vacancies were 0.3 and 0.9 eV too high."}, "notes": ["It is in a supercell of 64 atoms that repeats every 11.2 Å.", "In the compound the chemical potential of Ag is at most its element's, and wherever it is lower, the vacancy costs less by as much.", "This functional tends to spread holes that may really be localised, with a distortion and a deep level, and no starting structure was made to localise a single one.", "Only the neutral defect was calculated, though in a crystal with a gap a charged one may cost less.", "An element's sites are numbered in the order in which the structure lists them.", "The remaining notes are on the crystal's structure and ground state.", "r²SCAN puts Cu's and Ag's filled d levels too high, so such a compound's gap is typically 0.6 to 1.1 eV too narrow, and can close."], "caution": "Some of these results are doubtful; see the notes after them.", "values": {"formation_energy_with_its_atom_put_in_its_element_eV": 0.91, "the_same_with_no_atom_moved_eV": 1.1, "element_as": "fcc Ag (space group Fm-3m)", "change_of_net_moment_muB": null}, "structure": {"cell": {"a": 5.59, "c": 9.546}, "sites": [["Ag", "2a", 0, 0, 0], ["Ag", "2c", 0, 0.5, 0.25], ["Al", "2b", 0, 0, 0.5], ["B", "2d", 0, 0.5, 0.75], ["S", "8g", 0.1821, 0.2784, 0.6353]], "relaxed_in": "r²SCAN", "starting_structure": "a calculated one from the Alexandria database"}, "ground_state": {"method": "r²SCAN", "program": "dft", "energy_above_hull_meV_per_atom": 28, "magnetic_order": "none"}, "notes_on_the_results": {"notes": ["Of the sites that DFT relaxed, the cheapest is Ag2.", "Relaxing moves the nearest atoms: 4 S by 0.07 Å inwards.", "It has no moment in this cell, where both spins share an odd number of electrons equally, though a lone vacancy would have at least one unpaired. The crystal's gap in r²SCAN is 2.56 eV, and the vacancy leaves 1.0 holes in the valence band or near it. Electrons or holes crowd the band of so small a cell, and an estimate of that, 0.07 eV, has been taken off the energy.", "A learned potential (PET-OMat) gave DFT its first guesses, and found no other low minimum by pushing the atoms around this vacancy. Also relaxed: Ag1, 0.03 eV higher (its largest move is S's 0.18 Å)."]}, "run_times": {"this_property": ["The learned potential PET-OMat, relaxations of a supercell with a vacancy (63 atoms, 2 defect positions): 50 s on 16 vCPUs (AMD EPYC).", "r²SCAN relaxation in a fixed cell, 3 runs (9 k-points): from 19 s (63 atoms, 4 steps) to 20 s (64 atoms, 5 steps) on 16 vCPUs (AMD EPYC), summing to 58 s.", "r²SCAN single point, 8 runs (63 atoms): from 13 s (9 k-points) to 26 s (9 k-points, spin-polarised) on 16 vCPUs (AMD EPYC), summing to 2.6 min.", "r²SCAN single point, 2 runs (8 atoms): 6 s (72 k-points) and 7 s (128 k-points) on 4 vCPUs.", "Together these used 71 vCPU-minutes.", "Its runs, timed or not, include those on the perfect crystal, but not any shared ones behind its element's energy."]}}